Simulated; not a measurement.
{"formula": "Cu(C10H4O8)(C2H4N4)2·2H2O", "space_group": "P-1", "property": "a calculation that gave no result", "of": {"calculation": "magnetocrystalline anisotropy", "settings": {"functional": "r2SCAN", "self-consistent": false}}, "method": {"name": "magnetocrystalline anisotropy, for the crystal as relaxed in r²SCAN+rVV10", "program": "dft"}, "notes": ["The remaining notes are on the crystal's structure and ground state.", "r²SCAN binds monovalent Cu in oxides too weakly against divalent Cu and the metal, by about 0.1 eV for each Cu atom in our test against measurement. So it makes Cu₂O unstable against CuO and Cu, though the real one is stable.", "Without a U, the gap in r²SCAN+rVV10 of a compound with moments on an open d shell can be several times too narrow.", "r²SCAN+rVV10 can choose the wrong magnetic order, or give one to a crystal that really has none."], "caution": "The crystal's structure or ground state is in some doubt; see the notes after the results.", "structure": {"cell": {"a": 6.864, "b": 7.335, "c": 9.742, "alpha": 71.12, "beta": 89.82, "gamma": 76.86}, "sites": [["Cu", "1a", 0, 0, 0], ["C", "2i", 0.2864, 0.669, 0.2136], ["C", "2i", 0.2794, 0.534, 0.7462], ["C", "2i", 0.3035, 0.0895, 0.6403], ["C", "2i", 0.3031, 0.6123, 0.4785], ["C", "2i", 0.3808, 0.9164, 0.8681], ["C", "2i", 0.3966, 0.5239, 0.619], ["C", "2i", 0.4044, 0.588, 0.3594], ["O", "2i", 0.035, 0.2896, 0.047], ["O", "2i", 0.1171, 0.6799, 0.7155], ["O", "2i", 0.2277, 0.8557, 0.1582], ["O", "2i", 0.2467, 0.5453, 0.1613], ["O", "2i", 0.3308, 0.4129, 0.8684], ["N", "2i", 0.1443, 0.1314, 0.7088], ["N", "2i", 0.194, 0.0203, 0.8525], ["N", "2i", 0.354, 0.1157, 0.3018], ["N", "2i", 0.4539, 0.9562, 0.7354], ["H", "2i", 0.0788, 0.639, 0.0299], ["H", "2i", 0.0498, 0.6811, 0.8082], ["H", "2i", 0.1498, 0.3362, 0.0013], ["H", "2i", 0.1483, 0.6963, 0.4612], ["H", "2i", 0.2607, 0.0501, 0.2629], ["H", "2i", 0.3177, 0.1435, 0.5243], ["H", "2i", 0.3146, 0.2663, 0.2503], ["H", "2i", 0.4636, 0.8141, 0.9677]], "relaxed_in": "r²SCAN+rVV10", "starting_structure": "a measured one from the Crystallography Open Database"}, "ground_state": {"method": "r²SCAN+rVV10", "program": "dft", "energy_above_hull_meV_per_atom": 224, "magnetic_order": "ferromagnetic", "kind_of_order_is_decided_in_this_method": false}, "notes_on_the_results": {"notes": ["The anisotropy is not settled, since second variation couldn't be solved, and self-consistent runs alone aren't made for an order of so low a symmetry. The finest k-mesh has 24 points, with a smearing of 0.05 eV.", "The remaining notes are on the crystal's structure and ground state.", "Its volume ends 5% smaller than in the measured structure from which it began. The calculation leaves out thermal and zero-point expansion.", "The magnetic order is undecided, since the lowest states are too close to rank with confidence.", "The gap depends on the order: in r²SCAN+rVV10 and on the same k-points, another state, with opposed spins and no net moment, has a gap that is 0.15 eV wider."]}, "run_times": {"this_calculation": ["r²SCAN single point with force-theorem magnetic anisotropy, stopped by an error (49 atoms, 24 k-points, spin-polarised): 63 s on 16 vCPUs (AMD EPYC).", "r²SCAN single point (49 atoms, 24 k-points, spin-polarised): 32 s on 16 vCPUs (AMD EPYC).", "pymatgen, Ewald sums of magnetic dipoles: 1 s on 4 vCPUs (AMD EPYC).", "Together these used 25 vCPU-minutes."]}}